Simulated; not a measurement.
{"formula": "PtSnS4", "space_group": "P2/m", "property": "electronic permittivity and Born charges", "method": {"name": "HSE06 perturbation theory, with the ions held, on the structure from r²SCAN+rVV10", "program": "dft", "known_error": "In our tests of HSE06 on 19 crystals without moments, the electronic permittivity was typically 2% from the measured one, and at worst 35% too low."}, "notes": ["The indices and the reflectance, at normal incidence, hold well below the gap and above the vibrations, and the polarisability is by Clausius and Mossotti's relation. A single permittivity is a mean over directions, and the single index and the reflectance follow from the mean electronic permittivity. The principal indices are listed lowest first, and the birefringence is their spread.", "Tensors have x along a and y in the plane of a and b, and a Born tensor is that of the atom at its site's listed position, with a row for each direction of the field. An element's sites are numbered in the structure's order.", "The structure's stability wasn't tested in HSE06.", "The values leave out spin–orbit coupling.", "The remaining notes are on the crystal's structure and ground state.", "The gap in r²SCAN+rVV10 is typically 20 to 30% too narrow, by our tests."], "caution": "Some of these results are doubtful; see the notes after them.", "values": {"electronic_permittivity": 8.62, "refractive_index": 2.94, "principal_refractive_indices": [2.415, 3.081, 3.245], "birefringence": 0.83, "reflectance_below_the_gap": 0.242, "electronic_polarisability_Å3_per_formula_unit": 21.5, "electronic_permittivity_tensor": [[9.49, 0, 0.09], [0, 10.5, 0], [0.09, 0, 5.83]], "born_charges_e": [{"site": "Pt", "mean": 1.12, "tensor": [[0.64, 0, 0.17], [0, 2.81, 0], [0.14, 0, -0.1]]}, {"site": "Sn", "mean": 4.11, "tensor": [[5.97, 0, -0.94], [0, 4.86, 0], [-0.37, 0, 1.52]]}, {"site": "S1", "mean": -1.62, "tensor": [[-2.43, 0, -0.02], [0, -1.69, 0], [-0.06, 0, -0.73]]}, {"site": "S2", "mean": -1.0, "tensor": [[-0.87, 0, 0.4], [0, -2.14, 0], [0.17, 0, 0.02]]}]}, "structure": {"cell": {"a": 6.223, "b": 3.61, "c": 5.586, "beta": 90.84}, "sites": [["Pt", "1a", 0, 0, 0], ["Sn", "1e", 0.5, 0.5, 0], ["S", "2m", 0.3162, 0, 0.2512], ["S", "2n", 0.1447, 0.5, 0.7693]], "relaxed_in": "r²SCAN+rVV10", "starting_structure": "a calculated one from the Open Quantum Materials Database"}, "ground_state": {"method": "r²SCAN+rVV10", "program": "dft", "energy_above_hull_meV_per_atom": 7, "magnetic_order": "none"}, "notes_on_the_results": {"notes": ["Light that passes straight through the layers has indices of 3.080 and 3.245, which differ by 0.165.", "Where the gap without exact exchange is narrow or closed, as it is here, HSE06's electronic permittivity can be far off.", "The remaining notes are on the crystal's structure and ground state.", "The crystal's relaxation moved far from the starting structure."]}, "run_times": {"this_property": ["HSE06 single point (6 atoms, 48 k-points): 7 s on 16 vCPUs (AMD EPYC).", "HSE06 DFPT permittivity and Born charges with their ground state (6 atoms, 48 k-points, further k-points of its own for the field's response): 89 s on 16 vCPUs (AMD EPYC).", "Together these used 26 vCPU-minutes."]}}